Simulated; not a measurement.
{"formula": "WSe2", "space_group": "P-6m2", "property": "effective masses", "method": {"name": "r²SCAN+rVV10 without spin–orbit coupling or phonons, as the bare bands' conductivity masses, averaged over each edge's carriers at 300 K", "program": "The DFT code and BoltzTraP2 26.3.1", "known_error": "In our tests against HSE06 with spin–orbit coupling, r²SCAN's mean masses were 8% off for the electrons of 12 semiconductors and 13% off for the holes of nine, which were mostly too light."}, "notes": ["A carrier's mass is the harmonic mean over directions.", "The distance to the next band is the least at one k-point, among the states within 0.1 eV of the edge.", "A density-of-states mass gives the effective density of states at 300 K, and can lie under the conductivity mass where a band isn't parabolic.", "Spin–orbit coupling on its heavy atoms can change the masses markedly.", "Coordinates of k are in the reciprocal axes of the conventional cell.", "The remaining notes are on the crystal's structure and ground state.", "The gap in r²SCAN+rVV10 is typically 20 to 30% too narrow, by our tests.", "With spin–orbit coupling a gap in r²SCAN+rVV10 is usually too narrow, so it needn't be nearer the real one than the gap without."], "values": {"electron_mass_mₑ": 0.58, "electron_masses_by_direction_mₑ": {"in the ab plane": 0.63, "along c": 0.5}, "electron_density_of_states_mass_mₑ": 1.9, "effective_density_of_conduction_states_at_300_K_per_cm3": 6.3e+19, "conduction_bottom_at": "near k = (0.18, 0.18, 0)", "distance_to_the_next_conduction_band_eV": 0.04, "hole_mass_mₑ": 1.0, "hole_masses_by_direction_mₑ": {"in the ab plane": 0.84, "along c": 1.8}, "hole_density_of_states_mass_mₑ": 0.89, "effective_density_of_valence_states_at_300_K_per_cm3": 2.1e+19, "valence_top_at": "Γ", "distance_to_the_next_valence_band_eV": 0.05}, "measured": ["Measured on WSe2 (monolayer, P63/mmc): hole mass 0.45 m_e (monolayer, temperature dependence of Shubnikov-de Haas oscillation amplitude).", "Measured on WSe2 (1H monolayer, P63/mmc): hole mass 0.42 m_e (monolayer, doped, scanning SET compressibility).", "Measured on WSe2 (1H monolayer, P63/mmc): hole mass 0.4 m_e (monolayer, doped, scanning SET compressibility).", "Measured on WSe2 (single layer, P63/mmc): hole mass 0.54 m_e (monolayer, film, ARPES)."], "structure": {"cell": {"a": 3.303, "c": 26.503}, "sites": [["W", "1a", 0, 0, 0], ["W", "1d", "1/3", "2/3", 0.5], ["W", "2g", 0, 0, 0.2517], ["Se", "2g", 0, 0, 0.4372], ["Se", "2h", "1/3", "2/3", 0.0628], ["Se", "2i", "2/3", "1/3", 0.1889], ["Se", "2i", "2/3", "1/3", 0.3145]], "relaxed_in": "r²SCAN+rVV10", "starting_structure": "a calculated one from the Open Quantum Materials Database"}, "ground_state": {"method": "r²SCAN+rVV10", "program": "dft", "energy_above_hull_meV_per_atom": 5, "magnetic_order": "none"}, "notes_on_the_results": {"notes": ["The remaining notes are on the crystal's structure and ground state.", "The crystal lies 5 meV per atom above another structure of this formula, a measured one (COD 9012193) in space group P6_3/mmc."]}, "run_times": {"this_property": ["r²SCAN+rVV10 single point with band energies, 2 runs (12 atoms, 49 k-points): 11 s (bands at 1 k-point) and 26 s (bands at 40 k-points) on 4 vCPUs (AMD EPYC).", "r²SCAN+rVV10 single point with band energies, 5 runs (12 atoms, 49 k-points): from 20 s (bands at 165 k-points) to 54 s (bands at 320 k-points) on 16 vCPUs (AMD EPYC), summing to 2.6 min.", "BoltzTraP2, band interpolation and Boltzmann transport (12 atoms, 8 bands, 529 irreducible k-points): 35 s on 4 vCPUs (Intel Xeon).", "Together these used 47 vCPU-minutes."]}}